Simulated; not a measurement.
{"formula": "Bi4In2S9", "space_group": "P-3c1", "property": "point defect", "of": {"defect": "Fe on In's site"}, "method": {"name": "r²SCAN+rVV10 supercell at one k-point, searched from several starting structures in PBEsol, corrected for its size, and set against HSE06's band edges", "program": "VASP 6.6.1, with our DFT code for the band edges and the permittivity, and pydefect 0.10.1 for the correction", "known_error": "Twenty-nine levels of Ti to Cu, nearly all in tetrahedral semiconductors, were 0.2 eV from measured ones on average, but both in gaps of over 3.5 eV were 0.8 too high; formation energies were 0.5 eV off for Schottky and Frenkel pairs, nearly all in halides, and a like calculation of neutral oxygen vacancies was 0.8 eV off."}, "notes": ["Charges from +3 to −3 were calculated, in a supercell of 90 atoms whose images lie 11.9 Å apart. There, at one mean-value k-point, away from Γ, VASP relaxed 37 defect structures with PBEsol, and then, with r²SCAN+rVV10, the best at each charge that the defect held. A relaxation stops, often at its first step in the second functional, once it is predicted to gain under 4 meV more in the first or 8 meV in the second, and that gain is counted. One that runs out of steps may have up to 50 meV left. The size correction (after Kumagai and Oba) uses a static permittivity of 36 to 42 by axis.", "Only the nearest neighbours are listed, so longer bonds may be left out.", "The remaining notes are on the crystal's structure and ground state.", "The ground state's band edges weren't searched for again with spin–orbit coupling, so its gap with that may be too wide. The ground state's two gaps alone don't show whether spin–orbit coupling has inverted the bands.", "Without spin–orbit coupling, the gap in r²SCAN+rVV10 of a compound of Pb, Bi or Po can be far wider than the real one, as it is in PbTe and Bi₂Te₃.", "With spin–orbit coupling a gap in r²SCAN+rVV10 is usually too narrow, unless the bands are inverted, so it needn't be nearer the real one than the gap without."], "caution": "Some of these results are doubtful; see the notes after them.", "structure": {"cell": {"a": 6.896, "c": 18.559}, "sites": [["Bi", "4d", "1/3", "2/3", 0.02], ["Bi", "4d", "1/3", "2/3", 0.3137], ["In", "4c", 0, 0, 0.1509], ["S", "6f", 0.2833, 0, 0.25], ["S", "12g", 0.0316, 0.348, 0.9142]], "relaxed_in": "r²SCAN+rVV10", "starting_structure": "a calculated one from the Alexandria database"}, "values": {"stable_charges": null, "transition_levels": null, "formation_energy_with_fermi_level_at_valence_band_top_eV": null, "formation_energy_with_fermi_level_in_mid_gap_eV": null}, "ground_state": {"method": "r²SCAN+rVV10", "program": "our DFT code", "energy_above_hull_meV_per_atom": 69, "magnetic_order": "none"}, "notes_on_the_results": {"notes": ["The band edges are HSE06's, by our DFT code, 1.3 eV apart. Aligned by the mean electrostatic potential, HSE06's valence-band top lies 0.22 eV below r²SCAN+rVV10's, and its conduction-band bottom 0.08 eV above r²SCAN+rVV10's, whose gap is 0.96 eV with the supercell's settings. These values leave out spin–orbit coupling, which narrows the ground state's gap by 0.34 eV. Unless it is said below, a deep level stays put while those edges move, so its depth changes by that edge's shift.", "The defect's levels aren't settled, since at a charge of +2 a run didn't finish or didn't settle.", "The study goes on without counting those runs of the defect, so none of the numbers below is settled. That leaves no calculated state at a charge of +2, though one there may be stable. It may lie far lower, so any formation energy below may be far too high, and any charge beyond those that were calculated is a guess. As the Fermi level rises through the gap, the defect's charge goes from 0 to −1. (0/−1) lies 0.71 eV above the valence-band top and 0.55 eV below the conduction-band bottom.", "At a charge of −1, with four unpaired electrons and 91% of the atoms' spin on one Fe, it has 6 S at 2.50 to 2.58 Å, where In had 6 S at 2.60 to 2.68 Å. At a charge of 0, with five unpaired electrons and 83% of the atoms' spin on one Fe, it has 6 S at 2.39 to 2.58 Å, where In had 6 S at 2.60 to 2.68 Å.", "Formation energy, not settled: 0.53 eV with the Fermi level in mid-gap (0.53 eV at the valence-band top and −0.01 eV at the conduction-band bottom), under the conditions of growth that favour the defect most, with chemical potentials, counted from the elements at 0 K, of −0.44 eV for Fe and −1.03 eV for In, in equilibrium with solid Bi₂S₃ from the Materials Project, solid BiInS₃ (structure by analogy), solid FeS₂ from the Materials Project and solid Fe₃S₄ from the Materials Project. Where the energy is below zero, the defect would form until it had moved the Fermi level. These energies put the crystal 69 meV per atom above its competing phases of other formulas, so it is taken as level with them, which narrows the chemical potentials' range or fixes them.", "At a charge of −1 the defect can capture a hole from the valence-band top, which frees 0.71 eV. Its luminescence isn't settled, since its levels aren't, so these numbers are only for information. The atoms then move, by 2.3 amu^½ Å in mass-weighted distance, and give 0.23 eV to phonons, so the emission peaks at 0.48 eV. Of that relaxation, 0.08 eV is the correction for the cell's size, mostly for the ions' polarisation beyond it. The motion and its forces are only those within the cell. By the forces that set off that motion, the phonons' mean energy is 29 meV, and so the Huang–Rhys factor is 7.9. That makes the band 0.20 eV wide at half its height in the cold, and 0.27 eV at 300 K. The two states' parabolas cross 0.24 eV up, which is the classical barrier to capture without light. Any error in HSE06's gap passes into these energies.", "At a charge of −2 at least one starting structure didn't settle, or rearranged the whole cell, and is left out. Where Fe has a partly filled d or f shell, its levels are less sure, since r²SCAN misplaces such a shell. At a charge of +3 a state with two unpaired electrons lay lowest in PBEsol, but had some of its charge in a band. So the one that was kept, with no unpaired electrons, may be an excited state, and that charge more stable than it seems."]}, "run_times": {"this_property": ["Our DFT code, r²SCAN single point (30 atoms, 36 k-points): 43 s on 4 vCPUs (Intel Xeon Platinum 8259CL).", "Our DFT code, r²SCAN single point (30 atoms, 72 k-points): 13 s on 16 vCPUs (AMD EPYC).", "Our DFT code, r²SCAN single point with band energies, 2 runs (30 atoms, 36 k-points): 11 s (bands at 4 k-points) and 26 s (bands at 48 k-points) on 16 vCPUs (AMD EPYC).", "Our DFT code, HSE06 single point (30 atoms, 36 k-points): 3.1 min on 32 vCPUs (AMD EPYC).", "Our DFT code, r²SCAN single point with band energies (30 atoms, 36 k-points, bands at 4 k-points): 18 s on 4 vCPUs (AMD EPYC 9R45).", "Our DFT code, r²SCAN DFPT Γ-point phonons, permittivity and Born charges with their ground state (30 atoms, 36 k-points, further k-points of its own for the field's response): 11 s on one H100 GPU.", "pydefect, finite-size charge corrections, 39 runs: 2 to 4 s each on 4 vCPUs, summing to 91 s.", "Its runs, timed or not, include those on the perfect crystal, and any on an element, but not those behind its hull of competing phases."]}}